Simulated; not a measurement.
{"formula": "Rh2PdGa2", "space_group": "P4/mbm", "property": "relaxed structure and formation energy", "method": {"name": "r²SCAN", "program": "dft", "known_error": "On alloys and other crystals with few anions or none in our tests, it missed measured formation enthalpies by 0.05 eV per atom and volumes by 1.5% on average. Its competing phases and elements may have used any of our builds. Put on one zero, their energies agreed within 0.13 meV per atom in nine of ten, but about one magnetic run in fifty ended in another state."}, "notes": ["A learned potential took the relaxation's first steps, and DFT finished it. No distortion of lower symmetry was looked for, except any that an order of spins or orbitals brings, so the crystal may be unstable against one.", "The hull is built from a list of measured and predicted phases of these elements, in the same method. Most of those were relaxed by a learned potential and then loosely by DFT, which in a few left the potential's cell as it was.", "In our tests the cohesive energies of 22 transition metals missed by 0.4 eV per atom on average, and a compound carries its elements' errors in proportion.", "The states at the Fermi level are averaged over about 0.1 eV.", "The formation energy is relative to fcc Rh, fcc Pd (ferromagnetic in r²SCAN, unlike the real metal; the moments lower that metal by about 10 meV per Pd atom) and α-Ga.", "Our list of phases has no other structure of this formula, so none was compared."], "structure": {"cell": {"a": 7.01, "c": 2.917}, "sites": [["Rh", "4g", 0.1494, 0.6494, 0], ["Pd", "2b", 0, 0, 0.5], ["Ga", "4h", 0.3517, 0.8517, 0.5]], "relaxed_in": "r²SCAN", "before_relaxation": {"source": "a calculated one from the Alexandria database", "space_group": "P4/mbm", "cell": {"a": 7.084, "c": 2.945}, "sites": [["Rh", "4g", 0.1486, 0.6486, 0], ["Pd", "2b", 0, 0, 0.5], ["Ga", "4h", 0.3506, 0.8506, 0.5]]}}, "values": {"formation_energy_eV_per_atom": -0.553, "energy_above_hull_meV_per_atom": 78, "cohesive_energy_eV_per_atom": 4.68, "band_gap_eV": 0.0, "states_at_fermi_level_per_eV_per_atom": 0.39, "unenhanced_sommerfeld_coefficient_mJ_per_K2_per_mol_of_atoms": 0.91, "density_g_per_cm3": 10.47, "volume_Å3_per_atom": 14.33, "magnetic_order": "none", "dimensions_of_bonding": 3, "is_polar": false, "nearest_neighbours_Å": {"Rh–Ga": 2.48, "Pd–Ga": 2.68}, "neighbours": {"Rh": "6 Ga (2 at 2.48 and 4 at 2.55 Å), 3 Rh (2 at 2.92 and 1 at 2.96 Å) and 4 Pd at 3.04 Å", "Pd": "4 Ga at 2.68 Å, 2 Pd at 2.92 Å and 8 Rh at 3.04 Å", "Ga": "6 Rh (2 at 2.48 and 4 at 2.55 Å), 2 Pd at 2.68 Å and 3 Ga (2 at 2.92 and 1 at 2.94 Å)"}, "lowest_mixture_of_other_formulas": [{"formula": "RhGa", "space_group": "Pm-3m", "share_of_atoms": 0.4, "formation_energy_eV_per_atom": -0.727, "structure_is_from": "the Materials Project"}, {"formula": "Pd2Ga", "space_group": "Pnma", "share_of_atoms": 0.3, "formation_energy_eV_per_atom": -0.645, "structure_is_from": "the Materials Project"}, {"formula": "Rh2Ga", "space_group": "Pnma", "share_of_atoms": 0.3, "formation_energy_eV_per_atom": -0.487, "structure_is_from": "Alexandria"}], "energy_above_that_mixture_meV_per_atom": 78}, "notes_on_the_results": {"notes": ["No lower state came from starting with parallel or opposed spins."]}, "run_times": {"relaxation_and_ground_state": ["The learned potential PET-MAD, first guess at the structure, which DFT may not use (10 atoms): 11 s on 4 vCPUs (Intel Xeon).", "r²SCAN single point, 10 runs: from 12 s (10 atoms, 72 k-points, spin-polarised) to 61 s (10 atoms, 216 k-points, spin-polarised, light settings) on 4 vCPUs, summing to 4.6 min.", "r²SCAN single point (20 atoms, 108 k-points, spin-polarised, light settings): 17 s on 16 vCPUs (AMD EPYC).", "r²SCAN relaxation (10 atoms, 256 k-points, 6 steps): 41 s on 4 vCPUs (Intel Xeon).", "r²SCAN single point with band energies (10 atoms, 288 k-points, bands at 163 k-points): 9 s on 16 vCPUs (AMD EPYC).", "Together these used 29 vCPU-minutes."]}}